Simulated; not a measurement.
{"formula": "CdCr2O4", "space_group": "Fd-3m", "property": "the optical frequencies, with the atoms that move in each", "method": {"name": "lattice dynamics at Γ, starting from the crystal as relaxed in revTPSS", "program": "VASP 6.6.1", "run_in": "revTPSS", "as_run": ["VASP calculated the vibrations at Γ from displacements in revTPSS, for the relaxed crystal, in its magnetic order and averaged over that order's domains."], "in_general": "The harmonic frequencies at the zone centre of the primitive cell are calculated in the ground state's own method and magnetic order, for a metal or an insulator. They leave out the longitudinal shift, anharmonicity and the rest of the zone, so they can't show that a crystal is stable. Against 15 or more crystals' measurements, r²SCAN's and HSE06's highest frequency was typically 2 or 3% off, more if soft. Our DFT code gives the force constants, or VASP the forces on displaced atoms, from which our own scripts take them. The scripts impose the crystal's symmetry and the acoustic sum rule, and find the modes."}, "structure": {"origin_choice": 2, "cell": {"a": 8.625}, "sites": [["Cd", "8a", 0.125, 0.125, 0.125], ["Cr", "16d", 0.5, 0.5, 0.5], ["O", "32e", 0.2687, 0.2687, 0.2687]], "relaxed_in": "revTPSS", "starting_structure": "a measured one from the Crystallography Open Database"}, "values": {"lowest_optical_vibration_at_Γ_in_cm⁻¹": 124, "highest_vibration_at_Γ_without_the_longitudinal_shift_in_cm⁻¹": 661}, "notes_on_the_results": {"notes": ["VASP calculated the vibrations at Γ from displacements in revTPSS, for the relaxed crystal, in its magnetic order and averaged over that order's domains.", "Optical vibrations at Γ in cm⁻¹, each with the element that has the largest share of its kinetic energy: 124 (×3, 96% Cd), 135 (×3, 50% Cd), 187 (×3, 73% Cr), 280 (×2, 96% Cr), 337 (×3, 81% Cr), 396 (×3, 100% O), 416 (×3, 73% O), 424 (96% Cr), 430 (×2, 100% O), 439 (×2, 96% O), 453 (×3, 65% O), 477 (×3, 98% O), 571 (×3, 98% O), 582 (×3, 83% O), 636 (96% O), 661 (100% O). In a polar crystal these are the transverse frequencies.", "Each element's frequency in cm⁻¹, if one of its atoms moved in every primitive cell, all in step, with the other atoms held, as a root mean square over sites and directions: Cd 156, Cr 321 and O 474. The root mean square of all the frequencies at Γ, with the three acoustic ones as zero, is 401 cm⁻¹."]}, "run_times": {"this_calculation": ["VASP, revTPSS forces in one displaced cell for Γ phonons, 11 runs (28 atoms, 64 k-points, spin-polarised): 23 to 87 min each on 16 vCPUs, summing to 7.0 h."]}}